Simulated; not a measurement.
{"formula": "C4H5NO2S2", "space_group": "P2_12_12_1", "property": "electric field gradients and quadrupole couplings", "method": {"name": "r²SCAN+rVV10", "program": "dft", "known_error": "In our tests on 74 crystals, 83 quadrupole couplings of various elements lay typically 10% from the measured ones, and within 25% four times in five, though small ones can be far off."}, "notes": ["The gradients are for atoms at rest. Vzz is the tensor's principal value of largest size. A coupling is the size of eQVzz/h, for the isotope's tabulated quadrupole moment Q (Stone, IAEA, INDC(NDS)-0833, 2021). A site's number counts its element's sites in the structure's order.", "Our tests had no ²H, and no ¹⁴N in a molecule. Where water or a CH₃, NH₃ or NH₄ group turns, a measured coupling is an average, and can be far smaller.", "The remaining notes are on the crystal's structure and ground state.", "In a crystal of molecules, the gap in r²SCAN+rVV10 was typically 35 to 45% narrower than by G₀W₀ in our tests."], "caution": "Some of these results are doubtful; see the notes after them.", "structure": {"cell": {"a": 4.928, "b": 7.615, "c": 15.862}, "sites": [["C", "4a", 0.0284, 0.1869, 0.1266], ["C", "4a", 0.0919, 0.1793, 0.2214], ["C", "4a", 0.1753, 0.0589, 0.6315], ["C", "4a", 0.1764, 0.3412, 0.0862], ["H", "4a", 0.0795, 0.6276, 0.243], ["H", "4a", 0.0857, -0.0016, 0.0295], ["H", "4a", 0.1493, 0.5875, 0.0734], ["H", "4a", 0.1894, 0.7026, 0.3837], ["H", "4a", 0.1475, 0.3063, 0.2477], ["O", "4a", 0.0357, 0.4884, 0.0932], ["O", "4a", 0.0998, 0.6702, 0.5547], ["N", "4a", 0.1252, 0.0235, 0.0912], ["S", "4a", 0.0104, 0.7257, 0.9054], ["S", "4a", 0.1216, 0.9705, 0.7316]], "relaxed_in": "r²SCAN+rVV10", "starting_structure": "a measured one from the Crystallography Open Database"}, "values": {"sites": {"C1": {"Vzz_1e21_V_per_m2": 2.59, "asymmetry": 0.65}, "C2": {"Vzz_1e21_V_per_m2": 2.82, "asymmetry": 0.58}, "C3": {"Vzz_1e21_V_per_m2": 2.89, "asymmetry": 0.51}, "C4": {"Vzz_1e21_V_per_m2": 3.81, "asymmetry": 0.85}, "H1": {"Vzz_1e21_V_per_m2": 2.72, "asymmetry": 0.02, "isotope": "2H", "quadrupole_coupling_size_MHz": 0.188, "highest_NQR_line_MHz": 0.142}, "H2": {"Vzz_1e21_V_per_m2": 3.36, "asymmetry": 0.15, "isotope": "2H", "quadrupole_coupling_size_MHz": 0.232, "highest_NQR_line_MHz": 0.182}, "H3": {"Vzz_1e21_V_per_m2": 3.25, "asymmetry": 0.12, "isotope": "2H", "quadrupole_coupling_size_MHz": 0.225, "highest_NQR_line_MHz": 0.175}, "H4": {"Vzz_1e21_V_per_m2": 2.57, "asymmetry": 0.04, "isotope": "2H", "quadrupole_coupling_size_MHz": 0.178, "highest_NQR_line_MHz": 0.135}, "H5": {"Vzz_1e21_V_per_m2": 2.79, "asymmetry": 0.01, "isotope": "2H", "quadrupole_coupling_size_MHz": 0.193, "highest_NQR_line_MHz": 0.145}, "O1": {"Vzz_1e21_V_per_m2": 13.1, "asymmetry": 0.35, "isotope": "17O", "quadrupole_coupling_size_MHz": 8.11, "highest_NQR_line_MHz": 2.38}, "O2": {"Vzz_1e21_V_per_m2": -14.2, "asymmetry": 0.07, "isotope": "17O", "quadrupole_coupling_size_MHz": 8.81, "highest_NQR_line_MHz": 2.64}, "N": {"Vzz_1e21_V_per_m2": -7.45, "asymmetry": 0.35, "Vzz_axis": "at 83° to the line to its nearest atom, an H", "isotope": "14N", "quadrupole_coupling_size_MHz": 3.68, "highest_NQR_line_MHz": 3.08}, "S1": {"Vzz_1e21_V_per_m2": 19.8, "asymmetry": 0.79, "isotope": "33S", "quadrupole_coupling_size_MHz": 33.2, "highest_NQR_line_MHz": 18.2}, "S2": {"Vzz_1e21_V_per_m2": -21.7, "asymmetry": 0.88, "isotope": "33S", "quadrupole_coupling_size_MHz": 36.5, "highest_NQR_line_MHz": 20.5}}}, "ground_state": {"method": "r²SCAN+rVV10", "program": "dft", "energy_above_hull_meV_per_atom": 174, "magnetic_order": "none"}, "notes_on_the_results": {"notes": ["By Löwdin's projections, N's p orbital along the axis of Vzz holds 1.56 electrons, and the two across it 1.22 each on average. These counts move charge from anions to cations, so they compare only between sites with like neighbours, and to about 0.03 electron. In our tests such counts followed large changes of a gradient, but not always those of about 10%.", "Where the asymmetry is near 1, Vzz's sign and axis say little.", "The remaining notes are on the crystal's structure and ground state.", "Its volume ends 6% smaller than in the measured structure from which it began. The calculation leaves out thermal and zero-point expansion."]}, "run_times": {"this_property": ["r²SCAN+rVV10 single point with electric field gradients (56 atoms, 64 k-points): 33 s on 16 vCPUs (AMD EPYC).", "r²SCAN+rVV10 single point (56 atoms, 64 k-points): 50 s on 16 vCPUs (AMD EPYC).", "Together these used 22 vCPU-minutes."]}}